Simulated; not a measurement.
{"formula": "ScPdCuSi2", "space_group": "I-4m2", "property": "electric field gradients and quadrupole couplings", "method": {"name": "r²SCAN", "program": "our DFT code", "known_error": "In our tests on 74 crystals, 83 quadrupole couplings of various elements lay typically 10% from the measured ones, and within 25% four times in five, though small ones can be far off."}, "notes": ["The gradients are for atoms at rest. Vzz is the tensor's principal value of largest size. A coupling is the size of eQVzz/h, for the isotope's tabulated quadrupole moment Q (Stone, IAEA, INDC(NDS)-0833, 2021).", "The gradient at Pd is what is left of large parts that cancel. In our repeats of gradients over 0.3 × 10²¹ V/m² that passed our other checks, our DFT code's and VASP's sizes differed by over a quarter at 3 of 36 sites of Pd and 12 of 55 of Pt."], "caution": "Some of these results are doubtful; see the notes after them.", "values": {"sites": {"Sc": {"Vzz_1e21_V_per_m2": 0.97, "asymmetry": 0.0, "isotope": "45Sc", "quadrupole_coupling_size_MHz": 5.18, "highest_NQR_line_MHz": 1.11}, "Pd": {"Vzz_1e21_V_per_m2": -0.96, "asymmetry": 0.0, "isotope": "105Pd", "quadrupole_coupling_size_MHz": 15.2, "highest_NQR_line_MHz": 4.57}, "Cu": {"Vzz_1e21_V_per_m2": 0.82, "asymmetry": 0.0, "Vzz_axis": "along c", "isotope": "63Cu", "quadrupole_coupling_size_MHz": 4.36, "highest_NQR_line_MHz": 2.18}, "Si": {"Vzz_1e21_V_per_m2": 0.3, "asymmetry": 0.94}}}, "structure": {"cell": {"a": 3.876, "c": 10.164}, "sites": [["Sc", "2a", 0, 0, 0], ["Pd", "2c", 0, 0.5, 0.25], ["Cu", "2d", 0, 0.5, 0.75], ["Si", "4e", 0, 0, 0.3886]], "relaxed_in": "r²SCAN", "starting_structure": "a calculated one from the Alexandria database"}, "ground_state": {"method": "r²SCAN", "program": "our DFT code", "energy_above_hull_meV_per_atom": 0, "magnetic_order": "none"}, "notes_on_the_results": {"notes": ["By Löwdin's projections, Cu's d orbitals hold 9.70 electrons, and dxy + dx²−y² − (dxz + dyz)/2 − dz² is +0.01, with z along the axis of Vzz. These counts move charge from anions to cations, so they compare only between sites with like neighbours, and to about 0.03 electron. A positive imbalance makes Vzz more positive, but uneven p orbitals, which aren't counted, often outweigh it.", "At Sc, Pd and Si, a coarser mesh of k-points may change the gradient by up to a quarter, or by 0.04 × 10²¹ V/m² where it is small.", "Where the asymmetry is near 1, Vzz's sign and axis say little."]}, "run_times": {"this_property": ["Our DFT code, r²SCAN single point with electric field gradients, 2 runs (5 atoms): 23 s (3,087 k-points) and 37 s (5,400 k-points) on 4 vCPUs (AMD EPYC).", "Our DFT code, r²SCAN single point (5 atoms, 1,125 k-points): 16 s on 4 vCPUs (AMD EPYC).", "Together these used 5.1 vCPU-minutes."]}}